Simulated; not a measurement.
{"formula": "HfO2", "space_group": "Pca2_1", "property": "point defect", "of": {"defect": "Ni on Hf's site"}, "method": {"name": "HSE06 supercell at one k-point, with the atoms relaxed from where r²SCAN left them after a search in PBEsol, and corrected for its size, with r²SCAN's changes of energy in a larger supercell of 192 atoms", "program": "VASP 6.6.1, with our DFT code for the band gap and the permittivities, and pydefect 0.10.1 for the correction", "known_error": "Twelve levels of V to Ni in five semiconductors, none an oxide or halide, lay 0.2 eV too near the valence band on average and up to 0.75; those tests had no larger supercell and no relaxation in the hybrid. This method failed a later check on 3d metals on a host atom's site, though it would have passed without the cases in Ge. It missed 10 of 29 measured levels, and we allowed at most a fifth. With each missed one put at a band edge, it was off by 22% of the gap on average, and a guess of mid-gap by 22%. That leaves out 16 more, which it hadn't settled or hadn't been run for. Of the 14 in hosts other than Ge it missed 1, and was off by 9%, against that guess's 22%."}, "notes": ["Charges from +2 to −4 were calculated, in a supercell of 96 atoms whose images lie 10.5 Å apart. There, at one mean-value k-point, away from Γ, VASP relaxed 79 defect structures with PBEsol, and then, with r²SCAN, the best at each charge that the defect held. A relaxation stops, often at its first step in the second functional, once it is predicted to gain under 4 meV more in the first or 8 meV in the second, and that gain is counted. One that runs out of steps may have up to 50 meV left. The size correction (after Kumagai and Oba) uses a static permittivity of 19 to 24 by axis.", "VASP then relaxed the perfect cell and seven of the defect's structures in HSE06, on the same lattice. The perfect cell's atoms moved by up to 0.01 Å, which gained 0.02 eV, and the defect's structures were given the same moves beforehand. The valence-band top is the perfect cell's highest level, moved by r²SCAN's step from its k-point to the true top, and the gap of 6.1 eV is HSE06's by our DFT code. These values leave out spin–orbit coupling, which narrows the ground state's gap by 0.05 eV.", "Where Ni has a partly filled d or f shell, its levels are less sure, since its starting structures and spins come from semilocal functionals, and a hybrid too can misplace such a shell.", "Only the nearest neighbours are listed, so longer bonds may be left out.", "The remaining notes are on the crystal's structure and ground state.", "The gap in r²SCAN is typically 20 to 30% too narrow, by our tests."], "caution": "Some of these results are doubtful; see the notes after them.", "structure": {"cell": {"a": 5.247, "b": 5.031, "c": 5.06}, "sites": [["Hf", "4a", 0.0325, 0.233, 0], ["O", "4a", 0.133, 0.43, 0.3602], ["O", "4a", 0.2321, 0.9611, 0.7499]], "relaxed_in": "r²SCAN", "starting_structure": "a calculated one from the Materials Project"}, "values": {"host_band_gap_eV": 6.08, "stable_charges": [2, -1, -2, -3, -4], "transition_levels": [{"charges": "+2/-1", "above_valence_band_eV": 0.99, "below_conduction_band_eV": 5.1}, {"charges": "-1/-2", "above_valence_band_eV": 1.28, "below_conduction_band_eV": 4.81}, {"charges": "-2/-3", "above_valence_band_eV": 5.24, "below_conduction_band_eV": 0.84}, {"charges": "-3/-4", "above_valence_band_eV": 5.69, "below_conduction_band_eV": 0.39}], "capture_of_a_carrier": {"charge_before": -1, "captures": "electron", "zero_phonon_line_eV": 4.81, "relaxation_energy_eV": 1.23, "mean_phonon_energy_meV": 68, "huang_rhys_factor": 18.1, "classical_barrier_to_nonradiative_capture_eV": 2.59, "emission_peak_if_radiative_eV": 3.57, "emission_width_at_300_K_eV": 0.73}}, "ground_state": {"method": "r²SCAN", "program": "our DFT code", "energy_above_hull_meV_per_atom": 20, "magnetic_order": "none"}, "notes_on_the_results": {"notes": ["With r²SCAN, VASP also relaxed the states that are stable or nearly so in a larger supercell, of 192 atoms whose images lie 14.3 Å apart, and corrected them likewise. That changed their energies by +0.07 eV at +2, +0.01 eV at +1, +0.01 eV at 0, +0.01 eV at −1, +0.04 eV at −2, +0.01 eV at −3 and +0.11 eV at −4. HSE06 wasn't run in that cell, and its energies at those charges are given the same changes.", "As the Fermi level rises through the gap, the defect's charge goes from +2 to −1, then −2, then −3, then −4. (+2/−1) lies 0.99 eV above the valence-band top and 5.10 eV below the conduction-band bottom. It takes more than one electron at once (negative U), and there the charge +1 lies 0.21 eV higher and 0 lies 0.20 eV higher. (−1/−2) lies 1.28 eV above the valence-band top and 4.81 eV below the conduction-band bottom. (−2/−3) lies 5.24 eV above the valence-band top and 0.84 eV below the conduction-band bottom. (−3/−4) lies 5.69 eV above the valence-band top and 0.39 eV below the conduction-band bottom.", "Counting from the valence-band top, the study from r²SCAN's energies, in the same gap, has (+2/+1) at 0.87 eV; (+1/0) at 0.95 eV; (0/−1) at 1.37 eV; (−1/−2) at 1.82 eV; (−2/−3) at 5.03 eV; (−3/−4) at 5.10 eV.", "At a charge of −2, with two unpaired electrons and 89% of the atoms' spin on one Ni, it has 5 O at 2.02 to 2.17 Å, where Hf had 7 O at 2.03 to 2.25 Å (of which 2 O are now 2.54 to 2.77 Å away), and lies 0.3 Å off the site. At a charge of −3, with one unpaired electron and 92% of the atoms' spin on one Ni, it has 3 O at 1.90 to 2.02 Å, where Hf had 7 O at 2.03 to 2.25 Å (of which 4 O are now 2.73 to 3.34 Å away), and lies 1.0 Å off the site. At a charge of −1, with one unpaired electron and 76% of the atoms' spin on one Ni, it has 5 O at 1.93 to 2.02 Å, where Hf had 7 O at 2.03 to 2.25 Å (of which 2 O are now 2.58 to 2.84 Å away), and lies 0.3 Å off the site. At a charge of −4, it has 3 O at 1.86 to 2.17 Å, where Hf had 7 O at 2.03 to 2.25 Å (of which 4 O are now 2.75 to 3.75 Å away), and lies 1.3 Å off the site. At a charge of +2, it has 6 O at 1.79 to 1.97 Å, where Hf had 7 O at 2.03 to 2.25 Å (of which 1 O is now 2.97 Å away), and lies 0.5 Å off the site, and one O atom has moved 0.9 Å off its site, and two O have formed a bond of 1.44 Å.", "The defect's own relaxation in HSE06 gained 0.06 eV at +2, 0.04 eV at +1, 0.03 eV at 0, 0.01 eV at −1, 0.02 eV at −2, 0.04 eV at −3 and 0.03 eV at −4.", "At a charge of −1 the defect can capture an electron from the conduction-band bottom, which frees 4.81 eV. The atoms then move, by 2.3 amu^½ Å in mass-weighted distance, and give 1.23 eV to phonons, so the emission peaks at 3.57 eV. Of that relaxation, 0.35 eV is the correction for the cell's size, mostly for the ions' polarisation beyond it. The motion and its forces are only those within the cell. By the forces that set off that motion, the phonons' mean energy is 68 meV, and so the Huang–Rhys factor is 18. That makes the band 0.68 eV wide at half its height in the cold, and 0.73 eV at 300 K. The two states' parabolas cross 2.6 eV up, which is the classical barrier to capture without light. Any error in HSE06's gap passes into these energies. Stiff modes rule the phonons' mean energy, so the Huang–Rhys factor is a lower bound. This isn't the light of a transition within Ni's own d or f shells, which wasn't calculated. In our one test, HSE06 put the emission of C in GaN 0.6 eV too low.", "HSE06 often makes so wide a gap too narrow, by a few tenths of an eV or, in the widest, by over 2 eV, so levels may lie further from one edge or both than is given, and one just inside the true gap may be missed.", "The functionals r²SCAN and HSE06 agree that this defect can turn positive (a donor level) or negative (an acceptor level), but not on its charges: in r²SCAN it is stable at a charge of +2, +1, 0, −1, −2, −3 and −4; in HSE06 at +2, −1, −2, −3 and −4. A level counts here however deep it is, and needn't dope the crystal. The defect has no settled list of charges in DD-RSH-CAM. Of the levels that can be compared, (−3/−4) differs most: r²SCAN and HSE06 put it 84% and 94% of the way up their gaps, and differ by 10% of the gap. Levels that aren't settled in DD-RSH-CAM are left out of this comparison, and the functionals may differ more on those. These results aren't independent: each hybrid starts from r²SCAN's structures and spins and tries no other charge, and r²SCAN takes HSE06's band edges.", "Across a series of dopants on Hf's site in this crystal, r²SCAN, HSE06 and DD-RSH-CAM mostly agree on the trend of the levels that all three give as values. Among 10 dopants, 29 pairs of those levels have the same charges and lie at least 5% of the gap apart in some functional, and all three put 26 of these pairs in the same order. That leaves out any level that one of them doesn't settle, on which they may agree less. On whether a dopant can turn positive, negative, both or neither anywhere in the gap, they agree for 10 of the 10 whose stable charges all three give.", "The remaining notes are on the crystal's structure and ground state.", "The crystal lies 20 meV per atom above another structure of this formula, a measured one (COD 1528988) in space group P2_1/c."]}, "run_times": {"this_property": ["Our DFT code, r²SCAN single point (12 atoms, 96 k-points): 13 s on 4 vCPUs (AMD EPYC).", "Our DFT code, HSE06 single point with band energies (12 atoms, 36 k-points, bands at 10 k-points): 60 s on 16 vCPUs (AMD EPYC).", "Our DFT code, r²SCAN single point with band energies (12 atoms, 128 k-points, bands at 4 k-points): 17 s on 4 vCPUs (AMD EPYC).", "Our DFT code, r²SCAN DFPT Γ-point phonons, permittivity and Born charges with their ground state (12 atoms, 96 k-points, further k-points of its own for the field's response): 32 s on 16 vCPUs (AMD EPYC).", "pydefect, finite-size charge corrections, 78 runs: 1 to 3 s each on 4 vCPUs, summing to 3.4 min.", "Its runs, timed or not, include those on the perfect crystal, and the semilocal search for the defect's structures."]}}